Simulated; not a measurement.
{"formula": "Y2CoRhAl", "space_group": "Imm2", "property": "relaxed structure and formation energy", "method": {"name": "r²SCAN", "program": "dft", "known_error": "On magnetic metals in our tests, it missed measured formation enthalpies by 0.08 eV per atom and volumes by 2% on average. Its competing phases and elements may have used any of our builds. Put on one zero, their energies agreed within 0.13 meV per atom in nine of ten, but about one magnetic run in fifty ended in another state."}, "notes": ["A learned potential took the relaxation's first steps, and DFT finished it. No distortion of lower symmetry was looked for, except any that an order of spins or orbitals brings, so the crystal may be unstable against one.", "The hull is built from a list of measured and predicted phases of these elements, in the same method. Most of those were relaxed by a learned potential and then loosely by DFT, which in a few left the potential's cell as it was.", "In our tests the cohesive energies of 22 transition metals missed by 0.4 eV per atom on average, and a compound carries its elements' errors in proportion.", "The states at the Fermi level are averaged over about 0.1 eV.", "Our list of phases has no other structure of this formula, so none was compared.", "r²SCAN puts the magnetic metals Cr, Fe and Co too low in energy beside many of their compounds, so one that has been made can seem unstable, most of all where that element is among its competing phases. In our tests, the formation energies of CoSb, Co₂P, Zr₂Co, HfCo₂, FeGe, FeSi and Cr₃Si lay about 0.1 to 0.2 eV per atom above measured ones, but those of Pt's alloys with Cr or Fe (CrPt₃, FePt, FePt₃ and Fe₃Pt) lay about as far below."], "caution": "Some of these results are doubtful; see the notes after them.", "structure": {"cell": {"a": 4.015, "b": 8.463, "c": 5.718}, "sites": [["Y", "4d", 0, 0.3009, 0], ["Co", "2a", 0, 0, 0.2525], ["Rh", "2a", 0, 0, 0.7368], ["Al", "2b", 0, 0.5, 0.5101]], "relaxed_in": "r²SCAN", "before_relaxation": {"source": "a calculated one from the Open Quantum Materials Database", "space_group": "Imm2", "cell": {"a": 4.055, "b": 8.459, "c": 5.707}, "sites": [["Y", "4d", 0, 0.2999, 0], ["Co", "2a", 0, 0, 0.2595], ["Rh", "2a", 0, 0, 0.7375], ["Al", "2b", 0, 0.5, 0.5143]]}}, "values": {"formation_energy_eV_per_atom": -0.589, "energy_above_hull_meV_per_atom": 38, "cohesive_energy_eV_per_atom": 4.99, "band_gap_eV": 0.0, "states_at_fermi_level_per_eV_per_atom": 0.53, "unenhanced_sommerfeld_coefficient_mJ_per_K2_per_mol_of_atoms": 1.25, "density_g_per_cm3": 6.27, "volume_Å3_per_atom": 19.43, "magnetic_order": "antiferromagnetic", "kind_of_order_is_decided_in_this_method": true, "net_moment_μB_per_formula_unit": 0.0, "dimensions_of_bonding": 3, "is_polar": true, "nearest_neighbours_Å": {"Co–Al": 2.44, "Rh–Al": 2.54, "Y–Co": 2.93}, "neighbours": {"Y": "3 Co (1 at 2.93 and 2 at 2.98 Å), 3 Rh (2 at 2.95 and 1 at 2.96 Å), 4 Al (2 at 3.24, 1 at 3.27 and 1 at 3.37 Å) and 5 Y (1 at 3.37 and 4 at 3.60 Å)", "Co": "2 Al at 2.44 Å (111° apart), 2 Rh at 2.77 and 2.95 Å and 6 Y (2 at 2.93 and 4 at 2.98 Å)", "Rh": "2 Al at 2.54 Å, 2 Co at 2.77 and 2.95 Å and 6 Y (4 at 2.95 and 2 at 2.96 Å)", "Al": "2 Co at 2.44 Å, 2 Rh at 2.54 Å and 8 Y (4 at 3.24, 2 at 3.27 and 2 at 3.37 Å) [icosahedron]"}, "lowest_mixture_of_other_formulas": [{"formula": "Y5Rh3Al2", "space_group": "I2_13", "share_of_atoms": 0.649, "formation_energy_eV_per_atom": -0.792, "structure_is_by_analogy": true}, {"formula": "Y3Co8", "space_group": "Im-3m", "share_of_atoms": 0.186, "formation_energy_eV_per_atom": -0.14, "structure_is_by_analogy": true}, {"formula": "CoAl", "space_group": "Pm-3m", "share_of_atoms": 0.13, "formation_energy_eV_per_atom": -0.537, "structure_is_from": "the Materials Project"}, {"formula": "Y14Rh3Al3", "space_group": "P4_2/nmc", "share_of_atoms": 0.036, "formation_energy_eV_per_atom": -0.479, "structure_is_by_analogy": true}], "energy_above_that_mixture_meV_per_atom": 38}, "notes_on_the_results": {"notes": ["The formation energy is relative to hcp Y (ferromagnetic in r²SCAN, unlike the real metal; the moments lower that metal by about 40 meV per Y atom), ferromagnetic fcc Co (lower in r²SCAN than its usual form), fcc Rh and fcc Al.", "Only some starts reach its moments, and DFT often gives such a metal moments that the real one lacks, so this one's may not be real."]}, "run_times": {"relaxation_and_ground_state": ["The learned potential PET-OMat, first guess at the structure, which DFT may not use (5 atoms): 11 s on 4 vCPUs (AMD EPYC).", "r²SCAN single point, 7 runs (5 atoms): from 11 s (96 k-points, spin-polarised) to 32 s (576 k-points, spin-polarised, light settings) on 4 vCPUs (AMD EPYC), summing to 2.3 min.", "r²SCAN single point, 5 runs (10 atoms, spin-polarised): from 17 s (288 k-points, light settings) to 27 s (432 k-points) on 16 vCPUs (AMD EPYC), summing to 1.7 min.", "r²SCAN relaxation, 3 runs: from 12 s (5 atoms, 576 k-points, 6 steps) to 26 s (10 atoms, 245 k-points, spin-polarised, 5 steps) on 16 vCPUs (AMD EPYC), summing to 51 s.", "r²SCAN single point with band energies (10 atoms, 432 k-points, bands at 294 k-points, spin-polarised): 61 s on 16 vCPUs (AMD EPYC).", "Together these used 67 vCPU-minutes."]}}